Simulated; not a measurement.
{"formula": "Fe5Rh4Pt", "space_group": "P4/mmm", "property": "magnetic moments under pressure", "method": {"name": "r²SCAN, from cells of slightly less and more volume with the shape and atoms relaxed, at 0 K", "program": "dft", "known_error": "In our tests of r²SCAN on three strongly magnetic metals, the net moment's fall with pressure was within 12% of the measured one in two of them, but three times too small in YFe₂, and in 29 crystals whose d ln m/d ln V was 1 or more, another meta-GGA found no magnetic order in half, and typically differed by a factor of two in the rest."}, "notes": ["The values leave out spin–orbit coupling.", "The remaining notes are on the crystal's structure and ground state.", "r²SCAN puts the magnetic metals Cr, Fe and Co too low in energy beside many of their compounds, so one that has been made can seem unstable, most of all where that element is among its competing phases.", "The magnetic orders were compared without spin–orbit coupling, which is strong on Rh, and can change which is lowest.", "r²SCAN can give a metal moments that are too large, or that the real one lacks, and can choose the wrong order."], "caution": "Some of these results are doubtful; see the notes after them.", "values": {"log_moment_slope_with_log_volume": null, "hydrostatic_bulk_modulus_GPa": null}, "structure": {"cell": {"a": 2.977, "c": 15.269}, "sites": [["Fe", "1a", 0, 0, 0], ["Fe", "2g", 0, 0, 0.1974], ["Fe", "2g", 0, 0, 0.3966], ["Rh", "2h", 0.5, 0.5, 0.0986], ["Rh", "2h", 0.5, 0.5, 0.2949], ["Pt", "1d", 0.5, 0.5, 0.5]], "relaxed_in": "r²SCAN", "starting_structure": "a calculated one from the Alexandria database"}, "ground_state": {"method": "r²SCAN", "program": "dft", "energy_above_hull_meV_per_atom": 31, "magnetic_order": "antiferromagnetic"}, "notes_on_the_results": {"notes": ["Under pressure the cell's shape doesn't follow smoothly, so the numbers that follow may be far off, and don't count as results. With 2% less and more volume (steps of 0.02 in ln V), and the shape and atoms relaxed, in the same magnetic order, the pressure changes by +4.47 and −4.06 GPa, which is a bulk modulus of 213 GPa. Each 1% of volume changes a by 0.41% and c by 0.18%. The integral of the spin density's size, which is 2.23 μB per atom, changes by −0.64% when squeezed and by +0.61% when stretched, so d ln m/d ln V is 0.31."]}, "run_times": {"this_property": ["r²SCAN relaxation in a fixed cell, 7 runs (20 atoms, 324 k-points, spin-polarised): from 46 s to 97 s (both of those: 4 steps) on 16 vCPUs, summing to 7.9 min."]}}